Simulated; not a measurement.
{"material": "Hf0.5Zr0.5O2 with Ce on 6.25% of the cation sites, as a (001) film at -2% biaxial strain", "series": ["Hf0.5Zr0.5O2 with 2 X on cation sites, in a cell of 32 formula units, as a (001) film at -2% strain: the element X changes", "Hf0.5Zr0.5O2 with 2 Ce on cation sites, in a cell of 32 formula units, as a (001) film: the strain changes", "Fluorite oxides with 2 Ce on cation sites, in a cell of 32 formula units, as a (001) film at -2% strain: the host changes", "Hf0.5Zr0.5O2 with n Ce on cation sites, in a cell of 32 formula units, as a (001) film at -2% strain: the number n changes"], "method": "Plane-wave PAW DFT in our DFT code, with static nuclei, in a neutral periodic cell of 32 formula units, Hf15Zr15Ce2O64. Structures were searched with the learned potential PET-MAD, which also proposed the steps, and relaxed on r²SCAN+rVV10's forces at the k-point (¼, ¼, ¼). Values in r²SCAN, PBEsol and LDA are each relaxed again in that functional, on its own lattice, and HSE06's are single points on the r²SCAN+rVV10 structures. Energies, gaps and charges are taken on four k-points that include Γ, after a search for lower electronic states, which also tries spin in the main method, and in the others if the gap is narrow. A gap is between the last filled and the first empty level there, a defect's included. The smooth cutoff is centred at 570 eV, or 510 eV in HSE06. The film is a bulk cell with no surfaces, whose plane is held at this strain from the same composition's stress-free polar phase (positive is tensile). It can stretch and shear out of that plane. The polar phase's long axis is a, its polar and spacer layers alternate along b, and its polar axis is c. Space groups are those of the pure oxides. Each phase was tested for a plateau by relaxing its atoms further, towards 0.001 eV/Å, and then its cell if they moved, and any fall of over 0.5 meV per formula unit was kept. The cations are in one fixed quasi-random arrangement. Coordinations are Hoppe's effective ones, with their weighted bond lengths. The search for the tetragonal phase leans against forms in which Hf and Zr lose their eighth bond, and of two searches for a sevenfold phase, one that keeps it whole is preferred to one that half collapses. Each rival phase is clamped to the same plane, in the lowest of the orientations that fit it best. The polar phase has the film's named orientation, and is listed again in its own lowest one, which is the fair match for its rivals. Lattices are in the first one's axes. The orientations that are tried follow the pure phase's shape and symmetry, so with dopants or vacancies an untried one can lie lower. The other methods keep the main one's orientations, which needn't be their lowest, as the functionals differ in how far they favour a denser one. A phase that wasn't found may last in an orientation that fits less well. Two cells' levels are lined up by the mean electrostatic potential at their O atoms. There is no vibrational, surface or interface energy.", "known_errors": ["The checks against measurements give mean differences, for r²SCAN+rVV10 unless another method is named. Our marks were set beforehand. A value's is in brackets, and changes between compositions or stresses have to be within 50% of their size, with 80% going the right way.", "The polar phase's lattice constants, against measured ones of HfO2 with Ce, Y or Zr and of ZrO2: 0.6% off on 16 values (mark 1%). This met our marks.", "The HSE06 gap, against a film of Hf0.5Zr0.5O2: 6% too high on 1 value (mark 10%). This met our marks.", "The tetragonal phase's energy over the monoclinic's at 0 K, against the heats of that change in hot HfO2 and ZrO2: 28% too high on 2 values (mark 30%); the change is 98% off. This missed our marks.", "Whether the dopants with which one lab found a high remanent polarisation (Y, La, Sr, Ba, Nd, Sm and Er) favour polar over monoclinic HfO2, at 6.25%, more than those with a low one (Al, Ga, In, Mg, Co and Ni): 42 of 42 pairs go the right way. This met our marks. The order within either group wasn't tested.", "Which way HfO2's phases move with more Y, Sr, Ba, Mg or Ce, against experiment: 5 of 6 go the right way. This met our marks. The wrong one is Mg's.", "Other dopants weren't checked, nor the effects of vacancies or strain.", "VASP's r²SCAN+rVV10 differs by 6% on 23 energies (of 36 meV per formula unit on average).", "In undoped crystals, on 33 energies (of 47 meV per formula unit on average), the differences from the RPA are 6% for r²SCAN+rVV10, 33% for r²SCAN, 13% for PBEsol, 35% for LDA and 50% for HSE06.", "A doped cell's stress-free phases are searched twice, the second time harder. So a lower form may remain.", "Another quasi-random arrangement of the dopants changed 84 energies between phases by 24% on average, and 28 meV per formula unit at most."], "doubts": ["Some of these results are doubtful; see the notes after them."], "energy_over_the_polar_phase_meV_per_formula_unit": {"monoclinic (P2₁/c)": {"r²SCAN+rVV10": -14.2, "r²SCAN": -30.4, "PBEsol": -30.3, "LDA": -16.1, "HSE06": -38.2, "methods_agree_on_the_sign": "yes"}, "antipolar orthorhombic (Pbca)": {"r²SCAN+rVV10": -42.2, "r²SCAN": -37.1, "PBEsol": -38.3, "LDA": -41.9, "HSE06": -38.6, "methods_agree_on_the_sign": "yes"}, "tetragonal (P4₂/nmc)": {"r²SCAN+rVV10": 33.1, "r²SCAN": 38.5, "PBEsol": 26.8, "LDA": 9.1, "HSE06": 32.5, "methods_agree_on_the_sign": "yes"}, "non-polar orthorhombic (Pbcn)": {"r²SCAN+rVV10": 52.1, "r²SCAN": 13.2, "PBEsol": 51.6, "HSE06": -14.0, "methods_agree_on_the_sign": "no among these, but there is no value in LDA"}, "best-oriented polar": {"r²SCAN+rVV10": -23.8, "r²SCAN": -22.7, "PBEsol": -22.9, "LDA": -24.4, "HSE06": -26.3, "methods_agree_on_the_sign": "yes"}}, "lowest_of_these": {"r²SCAN+rVV10": "antipolar", "r²SCAN": "antipolar", "PBEsol": "antipolar", "LDA": "antipolar", "HSE06": "antipolar or monoclinic (within 2 meV)"}, "changes": {"from": "Hf0.5Zr0.5O2 with Ce on 6.25% of the cation sites, as a (001) film at 0% biaxial strain", "the monoclinic (P2₁/c) phase's energy over that of the polar phase in the film's named orientation, in meV per formula unit": {"r²SCAN+rVV10": 4.9, "r²SCAN": 3.0, "PBEsol": 5.8, "LDA": 7.9, "HSE06": 4.1, "methods_agree_on_the_sign": "yes"}, "the antipolar orthorhombic (Pbca) phase's energy over that of the polar phase in the film's named orientation, in meV per formula unit": {"r²SCAN+rVV10": -30.9, "r²SCAN": -30.0, "PBEsol": -29.7, "LDA": -31.1, "HSE06": -34.0, "methods_agree_on_the_sign": "yes"}, "the tetragonal (P4₂/nmc) phase's energy over that of the polar phase in the film's named orientation, in meV per formula unit": {"r²SCAN+rVV10": -14.2, "PBEsol": -16.9, "LDA": -25.8, "HSE06": -15.3, "methods_agree_on_the_sign": "yes among these, but there is no value in r²SCAN", "note": "The other case's record lists a doubt on this."}, "the non-polar orthorhombic (Pbcn) phase's energy over that of the polar phase in the film's named orientation, in meV per formula unit": {"r²SCAN+rVV10": -48.0, "r²SCAN": -49.2, "PBEsol": -45.0, "HSE06": -48.9, "methods_agree_on_the_sign": "yes among these, but there is no value in LDA", "note": "The other case's record lists a doubt on this."}, "the best-oriented polar phase's energy over that of the polar phase in the film's named orientation, in meV per formula unit": {"r²SCAN+rVV10": -23.8, "r²SCAN": -22.7, "PBEsol": -22.9, "LDA": -24.4, "HSE06": -26.3, "methods_agree_on_the_sign": "yes"}, "the polar phase's gap, in eV": {"r²SCAN+rVV10": 0.1, "r²SCAN": 0.1, "PBEsol": 0.09, "LDA": 0.08, "HSE06": 0.14, "methods_agree_on_the_sign": "yes"}, "the polar phase's last filled and first empty levels, in eV": {"HSE06": [0.03, 0.17]}}, "phases": {"polar orthorhombic (Pca2₁)": {"search": "PET-MAD relaxed 17 starts, of which 17 kept this phase, and r²SCAN+rVV10 refined 1.", "r²SCAN+rVV10": {"a_b_c_A": [5.165, 4.965, 5.163], "angles_deg": [89.6, 90.1, 90.0], "volume_per_cation_site_A3": 33.1, "by_element": {"Ce": {"coordination": 6.7, "bond_A": 2.246, "bader_charge_e": 2.41}, "Hf": {"coordination": 6.8, "bond_A": 2.12, "bader_charge_e": 2.73}, "Zr": {"coordination": 6.8, "bond_A": 2.131, "bader_charge_e": 2.69}, "O": {"coordination": 3.4, "bond_A": 2.129, "bader_charge_e": -1.34}}, "mean_anion_shifts_from_fluorite_A": {"tetragonal_along_a": 0.337, "polar_along_c": 0.293, "antipolar_along_c": 0.293}, "mean_stress_in_the_plane_GPa": -9.8, "rms_shift_from_the_pure_phase_A": 0.08}, "r²SCAN": {"a_b_c_A": [5.18, 4.977, 5.175], "angles_deg": [89.6, 90.1, 90.0]}, "PBEsol": {"a_b_c_A": [5.155, 4.96, 5.157], "angles_deg": [89.6, 90.1, 90.0]}, "LDA": {"a_b_c_A": [5.111, 4.924, 5.119], "angles_deg": [89.5, 90.1, 90.0]}, "gap_eV": {"r²SCAN+rVV10": 2.48, "r²SCAN": 2.43, "PBEsol": 2.18, "LDA": 2.23, "HSE06": 4.13}}, "monoclinic (P2₁/c)": {"search": "PET-MAD relaxed 20 starts, of which 20 kept this phase, and r²SCAN+rVV10 refined 4.", "r²SCAN+rVV10": {"a_b_c_A": [5.165, 4.965, 5.372], "angles_deg": [97.7, 90.0, 90.0], "volume_per_cation_site_A3": 34.13, "by_element": {"Ce": {"coordination": 6.6, "bond_A": 2.229, "bader_charge_e": 2.4}, "Hf": {"coordination": 6.6, "bond_A": 2.112, "bader_charge_e": 2.71}, "Zr": {"coordination": 6.6, "bond_A": 2.125, "bader_charge_e": 2.68}, "O": {"coordination": 3.4, "bond_A": 2.123, "bader_charge_e": -1.34}}, "mean_stress_in_the_plane_GPa": -9.7}, "r²SCAN": {"a_b_c_A": [5.18, 4.977, 5.414], "angles_deg": [97.9, 90.0, 90.0]}, "PBEsol": {"a_b_c_A": [5.155, 4.96, 5.388], "angles_deg": [98.2, 90.0, 90.0]}, "LDA": {"a_b_c_A": [5.111, 4.924, 5.334], "angles_deg": [98.1, 90.0, 90.0]}, "gap_eV": {"r²SCAN+rVV10": 2.66, "r²SCAN": 2.6, "PBEsol": 2.36, "LDA": 2.42, "HSE06": 4.32}, "last_filled_and_first_empty_levels'_shifts_from_the_polar_phase_eV": {"HSE06": [-0.11, 0.08]}}, "antipolar orthorhombic (Pbca)": {"search": "PET-MAD relaxed 19 starts, of which 19 kept this phase, and r²SCAN+rVV10 refined 1.", "r²SCAN+rVV10": {"a_b_c_A": [5.165, 4.965, 5.266], "angles_deg": [90.0, 90.2, 90.0], "volume_per_cation_site_A3": 33.76, "by_element": {"Ce": {"coordination": 6.8, "bond_A": 2.263, "bader_charge_e": 2.41}, "Hf": {"coordination": 6.8, "bond_A": 2.138, "bader_charge_e": 2.73}, "Zr": {"coordination": 6.8, "bond_A": 2.15, "bader_charge_e": 2.69}, "O": {"coordination": 3.4, "bond_A": 2.147, "bader_charge_e": -1.34}}, "mean_stress_in_the_plane_GPa": 0.1}, "r²SCAN": {"a_b_c_A": [5.18, 4.977, 5.277], "angles_deg": [90.0, 90.2, 90.0]}, "PBEsol": {"a_b_c_A": [5.155, 4.96, 5.258], "angles_deg": [90.0, 90.2, 90.0]}, "LDA": {"a_b_c_A": [5.111, 4.924, 5.219], "angles_deg": [90.0, 90.2, 90.0]}, "gap_eV": {"r²SCAN+rVV10": 2.53, "r²SCAN": 2.48, "PBEsol": 2.25, "LDA": 2.32, "HSE06": 4.15}, "last_filled_and_first_empty_levels'_shifts_from_the_polar_phase_eV": {"HSE06": [-0.16, -0.14]}}, "tetragonal (P4₂/nmc)": {"search": "PET-MAD relaxed 18 starts, of which 18 kept this phase, and r²SCAN+rVV10 refined 2.", "r²SCAN+rVV10": {"a_b_c_A": [5.165, 4.965, 5.131], "volume_per_cation_site_A3": 32.9, "by_element": {"Ce": {"coordination": 7.7, "bond_A": 2.279, "bader_charge_e": 2.41}, "Hf": {"coordination": 6.7, "bond_A": 2.134, "bader_charge_e": 2.73}, "Zr": {"coordination": 7.0, "bond_A": 2.154, "bader_charge_e": 2.7}, "O": {"coordination": 3.4, "bond_A": 2.152, "bader_charge_e": -1.35}}, "mean_stress_in_the_plane_GPa": -7.8, "rms_shift_from_the_pure_phase_A": 0.07, "share_of_Hf_and_Zr_with_eight_bonds_of_those_that_vacancies_allow": 1}, "r²SCAN": {"a_b_c_A": [5.18, 4.977, 5.145]}, "PBEsol": {"a_b_c_A": [5.155, 4.96, 5.124]}, "LDA": {"a_b_c_A": [5.111, 4.924, 5.08]}, "gap_eV": {"r²SCAN+rVV10": 2.82, "r²SCAN": 2.76, "PBEsol": 2.47, "LDA": 2.51, "HSE06": 4.34}, "last_filled_and_first_empty_levels'_shifts_from_the_polar_phase_eV": {"HSE06": [-0.17, 0.03]}}, "non-polar orthorhombic (Pbcn)": {"search": "PET-MAD relaxed 18 starts, of which 17 kept this phase, and r²SCAN+rVV10 refined 1.", "r²SCAN+rVV10": {"a_b_c_A": [5.165, 4.965, 5.707], "angles_deg": [90.0, 90.2, 90.0], "volume_per_cation_site_A3": 36.59, "by_element": {"Ce": {"coordination": 5.8, "bond_A": 2.228, "bader_charge_e": 2.43}, "Hf": {"coordination": 5.8, "bond_A": 2.078, "bader_charge_e": 2.73}, "Zr": {"coordination": 5.7, "bond_A": 2.089, "bader_charge_e": 2.7}, "O": {"coordination": 2.9, "bond_A": 2.089, "bader_charge_e": -1.35}}, "mean_stress_in_the_plane_GPa": -3.0}, "r²SCAN": {"a_b_c_A": [5.18, 4.977, 5.753]}, "PBEsol": {"a_b_c_A": [5.155, 4.96, 5.715], "angles_deg": [90.0, 90.2, 90.0]}, "gap_eV": {"r²SCAN+rVV10": 2.51, "r²SCAN": 2.49, "PBEsol": 2.25, "HSE06": 4.2}, "last_filled_and_first_empty_levels'_shifts_from_the_polar_phase_eV": {"HSE06": [-0.3, -0.23]}}, "best-oriented polar": {"search": "PET-MAD relaxed 18 starts, of which 18 kept this phase, and r²SCAN+rVV10 refined 2.", "r²SCAN+rVV10": {"a_b_c_A": [5.165, 4.965, 5.291], "volume_per_cation_site_A3": 33.92, "by_element": {"Ce": {"coordination": 6.6, "bond_A": 2.26, "bader_charge_e": 2.41}, "Hf": {"coordination": 6.8, "bond_A": 2.134, "bader_charge_e": 2.73}, "Zr": {"coordination": 6.7, "bond_A": 2.145, "bader_charge_e": 2.69}, "O": {"coordination": 3.4, "bond_A": 2.143, "bader_charge_e": -1.34}}, "mean_stress_in_the_plane_GPa": -0.9}, "r²SCAN": {"a_b_c_A": [5.18, 4.977, 5.306]}, "PBEsol": {"a_b_c_A": [5.155, 4.96, 5.281]}, "LDA": {"a_b_c_A": [5.111, 4.924, 5.237]}, "gap_eV": {"r²SCAN+rVV10": 2.4, "r²SCAN": 2.36, "PBEsol": 2.12, "LDA": 2.18, "HSE06": 4.04}, "last_filled_and_first_empty_levels'_shifts_from_the_polar_phase_eV": {"HSE06": [-0.04, -0.14]}}}, "r²SCAN+rVV10_structure_of_the_polar_phase": {"cell_A": [[10.33, 0.0, 0.0], [0.0, 9.931, 0.0], [-0.012, 0.077, 10.325]], "fractional_positions": {"Ce": "0.0105 0.0004 0.0070; 0.2408 0.5028 0.2565", "Hf": "0.0159 0.0116 0.4996; 0.9822 0.2408 0.7505; 0.0137 0.5116 0.5043; 0.9827 0.7381 0.2520; 0.2670 0.2400 0.5026; 0.2670 0.7450 0.5031; 0.4857 0.2391 0.2468; 0.4841 0.2406 0.7501; 0.5161 0.5089 0.9987; 0.5164 0.5114 0.4999; 0.4854 0.7443 0.2493; 0.7333 0.0106 0.7486; 0.7645 0.2438 0.9991; 0.7667 0.2420 0.5003; 0.7646 0.7366 0.9973", "Zr": "0.9826 0.2428 0.2524; 0.0147 0.5109 0.9977; 0.9833 0.7394 0.7456; 0.2384 0.0101 0.2549; 0.2326 0.0112 0.7470; 0.2668 0.2379 0.9948; 0.2337 0.5084 0.7495; 0.2677 0.7380 0.9987; 0.5174 0.0084 0.9978; 0.5170 0.0119 0.4993; 0.4842 0.7414 0.7495; 0.7347 0.0107 0.2496; 0.7326 0.5100 0.2500; 0.7324 0.5081 0.7479; 0.7655 0.7433 0.4996", "O": "0.1343 0.1482 0.1292; 0.1203 0.1517 0.3778; 0.1283 0.1501 0.6240; 0.1220 0.1513 0.8701; 0.0602 0.4119 0.1798; 0.1791 0.4126 0.4516; 0.0600 0.4160 0.6891; 0.1861 0.4143 0.9366; 0.1241 0.6566 0.1220; 0.1171 0.6521 0.3811; 0.1315 0.6478 0.6246; 0.1191 0.6459 0.8726; 0.0687 0.9140 0.2060; 0.1884 0.9194 0.4438; 0.0628 0.9142 0.6822; 0.1894 0.9086 0.9266; 0.3842 0.0998 0.1242; 0.3715 0.1103 0.3755; 0.3817 0.1064 0.6237; 0.3706 0.1019 0.8722; 0.3198 0.3295 0.1718; 0.4252 0.3502 0.4196; 0.3144 0.3364 0.6826; 0.4354 0.3392 0.9273; 0.3891 0.6104 0.1215; 0.3744 0.6155 0.3814; 0.3809 0.6043 0.6252; 0.3697 0.6021 0.8746; 0.3161 0.8386 0.1828; 0.4339 0.8458 0.4282; 0.3156 0.8391 0.6813; 0.4371 0.8375 0.9313; 0.6308 0.1488 0.1243; 0.6197 0.1512 0.3752; 0.6318 0.1490 0.6255; 0.6180 0.1475 0.8745; 0.5628 0.4133 0.1799; 0.6813 0.4126 0.4337; 0.5627 0.4113 0.6789; 0.6828 0.4123 0.9310; 0.6323 0.6489 0.1255; 0.6183 0.6492 0.3752; 0.6299 0.6471 0.6247; 0.6182 0.6460 0.8755; 0.5693 0.9123 0.1818; 0.6847 0.9142 0.4299; 0.5650 0.9140 0.6815; 0.6878 0.9115 0.9299; 0.8756 0.1136 0.1303; 0.8689 0.1054 0.3776; 0.8808 0.1041 0.6246; 0.8614 0.1108 0.8709; 0.8123 0.3422 0.1804; 0.9315 0.3427 0.4318; 0.8142 0.3389 0.6793; 0.9343 0.3373 0.9324; 0.8789 0.6053 0.1244; 0.8688 0.6058 0.3747; 0.8789 0.6042 0.6239; 0.8663 0.5996 0.8732; 0.8245 0.8470 0.1695; 0.9338 0.8407 0.4323; 0.8135 0.8399 0.6801; 0.9318 0.8267 0.9230"}}, "notes_on_the_results": {"doubts": ["In LDA, the Pbcn phase relaxed to a structure nearer to the tetragonal phase. It ended 0.09 Å rms from the pure tetragonal phase, with 0 atoms over 0.7 Å from its sites, and 8% of the way to the polar phase."]}, "run_times": ["one phase's search with PET-MAD, and its r²SCAN+rVV10 relaxations in our DFT code, 10 runs (96 atoms): 177 to 394 s each on 4 vCPUs (AMD EPYC).", "tighter r²SCAN+rVV10 relaxations of the phases in our DFT code, 7 runs (96 atoms): 71 to 122 s each on 8 vCPUs (AMD EPYC, Intel Xeon).", "one phase's r²SCAN+rVV10 relaxations in our DFT code as a clamped film, with starts and steps from PET-MAD, 6 runs (96 atoms): 154 to 567 s each on 8 vCPUs (Intel Xeon).", "r²SCAN+rVV10 single points in our DFT code, with a search for lower electronic states and Bader charges (96 atoms): 5,962 s on 8 vCPUs (Intel Xeon).", "the phases, bands and saddle relaxed again in r²SCAN, in our DFT code, with steps from PET-MAD (96 atoms): 5,132 s on 8 vCPUs (Intel Xeon).", "tighter r²SCAN relaxations of the phases in our DFT code (96 atoms): 389 s on 8 vCPUs (AMD EPYC).", "r²SCAN single points in our DFT code, with a search for lower electronic states (96 atoms): 1,231 s on 8 vCPUs (Intel Xeon).", "the phases, bands and saddle relaxed again in PBEsol, in our DFT code, with steps from PET-MAD (96 atoms): 3,602 s on 8 vCPUs (Intel Xeon).", "tighter PBEsol relaxations of the phases in our DFT code (96 atoms): 360 s on 8 vCPUs (AMD EPYC).", "PBEsol single points in our DFT code, with a search for lower electronic states (96 atoms): 585 s on 8 vCPUs (AMD EPYC).", "the phases, bands and saddle relaxed again in LDA, in our DFT code, with steps from PET-MAD (96 atoms): 4,284 s on 8 vCPUs (Intel Xeon).", "tighter LDA relaxations of the phases in our DFT code (96 atoms): 169 s on 8 vCPUs (AMD EPYC).", "LDA single points in our DFT code, with a search for lower electronic states (96 atoms): 1,027 s on 8 vCPUs (Intel Xeon).", "HSE06 single points in our DFT code, with a search for lower electronic states (96 atoms): 6,038 s on 16 vCPUs (Intel Xeon)."]}